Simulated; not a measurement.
{"formula": "MnPt3O6", "space_group": "Cmmm", "property": "altermagnetism and spin splitting", "method": {"name": "r²SCAN+U (U = 1.7 eV on Mn)", "program": "dft", "known_error": "Its classing of a given order agreed with a second analysis for all 137 antiferromagnets in our tests, so it is as sure as the calculated order and structure."}, "notes": ["The values leave out spin–orbit coupling.", "The remaining notes are on the crystal's structure and ground state.", "In our tests on oxides of divalent Mn or Ni, the gap in r²SCAN with a U was mostly too narrow, by up to 1.8 eV.", "r²SCAN+U can choose the wrong magnetic order, or give one to a crystal that really has none."], "structure": {"cell": {"a": 7.153, "b": 10.042, "c": 3.185}, "sites": [["Mn", "2a", 0, 0, 0], ["Pt", "2b", 0.5, 0, 0], ["Pt", "4f", 0.25, 0.25, 0.5], ["O", "4j", 0, 0.1534, 0.5], ["O", "8p", 0.2102, 0.372, 0]], "relaxed_in": "r²SCAN+U (U = 1.7 eV on Mn)", "starting_structure": "a calculated one from the Materials Project"}, "values": {"is_altermagnet": false, "largest_spin_moment_within_a_sphere_μB": 4.29}, "ground_state": {"method": "r²SCAN+U", "program": "dft", "energy_above_hull_meV_per_atom": 0, "magnetic_order": "antiferromagnetic"}, "notes_on_the_results": {"notes": ["In the calculated order, spins are opposed in all of the Mn–Mn pairs at 3.18 Å. The real crystal's pattern can be another.", "It isn't an altermagnet, since a translation takes one spin's atoms to the other's, which makes the two spins' bands the same at every k-point. None of the orders that were searched is one."]}}